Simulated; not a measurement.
{"formula": "TmCu3Fe4O12", "space_group": "Im-3", "property": "magnetic ground state among collinear orders", "method": {"name": "r²SCAN+U (U = 3 eV on Cu and 2.5 eV on Fe)", "program": "our DFT code", "known_error": "On oxides and halides with a U in our tests, it told rightly whether a magnet has a net moment or is an antiferromagnet in 158 of 184, missed measured ordered moments by 0.3 μB on average, and gave an order to 10 of 11 that really have none. Its competing phases and elements may have used one too. Put on one zero, their energies agreed within 0.13 meV per atom in nine of ten, but about one magnetic run in fifty ended in another state."}, "notes": ["The moments are spins alone, and a site's is that within a sphere whose radius is about 0.4 of its atom's shortest bond.", "The measured crystal that matches it was made under high pressure, and may be only metastable at normal pressure.", "Tm is calculated as trivalent, with its 4f electrons held in the core, so their moment and levels are left out. Its PAW file is pslibrary's, regenerated with an added f projector that was set by agreement with VASP.", "Tm's empty 4f level may really lie below the conduction band, and narrow the gap.", "In our tests on oxides, the gap in r²SCAN with a U missed measured ones by 0.5 eV on average, and was about as often too wide as too narrow."], "caution": "Some of these results are doubtful; see the notes after them.", "values": {"magnetic_order_without_4f_moments": "antiferromagnetic", "kind_of_order_is_decided_in_this_method": true, "net_moment_without_4f_moments_μB_per_formula_unit": 0.0, "site_moments_without_4f_moments_μB": {"Fe": [3.89, -3.89]}, "list_of_orders_from_another_structure_or_filling": [{"order": "parallel spins on Fe with Cu opposed", "energy_meV_per_magnetic_atom": 0}, {"order": "spins opposed in 1/3 of the Fe–Fe pairs at 3.65 Å and half at 5.17 Å", "energy_meV_per_magnetic_atom": 44}, {"order": "spins opposed in 1/3 of the Fe–Fe pairs at 3.65 Å and 2/3 at 5.17 Å", "energy_meV_per_magnetic_atom": 96}, {"order": "parallel spins on Fe with Cu opposed and other moments on Cu", "energy_meV_per_magnetic_atom": 128}, {"order": "the ground state's order (spins opposed in all of the Fe–Fe pairs at 3.65 Å and none at 5.17 Å)", "energy_meV_per_magnetic_atom": 191}]}, "structure": {"cell": {"a": 7.351}, "sites": [["Tm", "2a", 0, 0, 0], ["Cu", "6b", 0, 0.5, 0.5], ["Fe", "8c", 0.25, 0.25, 0.25], ["O", "24g", 0, 0.1645, 0.3063]], "relaxed_in": "r²SCAN+U (U = 3 eV on Cu and 2.5 eV on Fe)", "starting_structure": "a measured one from the Crystallography Open Database"}, "ground_state": {"method": "r²SCAN+U", "program": "our DFT code", "energy_above_hull_meV_per_atom": 61}, "notes_on_the_results": {"notes": ["By their coarse meshes of k-points, the list's energies can be several meV off.", "The runs in the list of orders had another structure, spin state or filling of the orbitals than the ground state, so their energies don't measure the coupling of its spins.", "Spins are opposed in all of the Fe–Fe pairs at 3.68 Å and in none at 5.20 Å. The spins form alternating (111) layers, 2.1 Å apart.", "This is the lowest state found from 11 collinear starts. The list's distances and energies, per Fe, are from rougher runs with fewer k-points, on the structure relaxed from parallel spins. With the two compared states relaxed and with the full k-points, this state lies 35 meV per Fe below the state whose large Fe spins are parallel. The list leaves out further states, from +129 up.", "This order ends lower than in the list, after a relaxation that shifts atoms by up to 0.10 Å.", "The electrons with a U may settle in several states, and this is the lowest that a search found in this cell."]}}